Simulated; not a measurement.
{"material": "amorphous SiO₂/largely crystalline HfO₂ with an oxide layer of 75% Ti and 25% Sn", "family": "dipole layers between amorphous silica and largely crystalline hafnia", "design": {"dopant": "Sn", "codopant": "Ti", "share": 75}, "added_cations_1e14_per_cm2": {"Sn": 1.81, "Ti": 5.44}, "method": "Learned potentials made this structure. NEP89 quenched the two films, and PET-MAD relaxed them, and then, with every mass set to 25 u, melted the middle of the stack at 5000 K, held it at 3200 K for 4.5 ps, cooled it to 1400 K in 9 ps and then to 100 K, and relaxed it. r²SCAN at 500 eV (PAW, Γ point, dipole correction) then relaxed it for up to 12 steps, towards 0.12 eV/Å. Atoms tagged 0 stayed where the potentials put them, and those tagged 2 moved as one body. The undoped stacks' and crystalline oxides' values were calculated beforehand in the DFT code, with the same PAW files. A threshold shift is the vacuum step of a blank, which is the same stack with a layer of HfO₂, less this stack's.", "check_against_measurements": "This method missed its check: for six elements, differences between mean shifts were 0.32 V off, where 0.25 was allowed and predicting no change gives 0.44. That supports a large change's direction, and not its size. The other quantities are unchecked. No measured shift was compared for Sn. Measured with Ti alone, in other stacks: about +0.25 V for 1 nm of its oxide (Maeng et al., Applied Physics Letters 96, 082905, 2010).", "limits": "There is no silicon channel, gate metal or fixed charge, and the layer was put at the interface by hand. The potentials have no explicit long-range electrostatics. PET-MAD's energies favour large dipoles more than r²SCAN's do, so it probably exaggerates differences between layers. The slab's free faces can set its gap. The melt's height is fixed by an assumed volume for each oxide, which the added thickness mostly repeats.", "note": "This is one small glass. Its step scatters from glass to glass by 0.6 to 1.2 V, depending on the layer, so only the mean of many is a prediction. A state's shares are as the DFT code divides it among the atoms, and another division would give other shares.", "zero_of_the_shifts": "The blank only adds HfO₂ to HfO₂, which should shift nothing, yet its vacuum step lies 0.26 ± 0.05 V from that of the stack with no layer, for an unknown cause. So the zero of these shifts is unsure by about that much, and those from the blank were mostly more negative than the measured ones. This layer's mean shift is negative from the blank and positive from the stack with no layer, so the calculation doesn't show which way it moves a threshold.", "threshold_shift_of_all_cells_V": {"mean": -0.15, "standard_error": 0.065, "cells": 123, "mean_from_the_stack_with_no_layer": 0.126}, "r2SCAN": {"vacuum_step_hafnia_less_silica_eV": -1.089, "slab_gap_eV": 3.032, "highest_filled_state_shares": {"O": 0.95, "Si": 0.0, "Hf": 0.05, "Ti": 0.0, "Sn": 0.0}, "lowest_empty_state_shares": {"O": 0.19, "Si": 0.0, "Hf": 0.02, "Ti": 0.76, "Sn": 0.03}, "threshold_shift_V": 0.322, "largest_force_left_eV_per_angstrom": 0.115, "dopants": {"Sn": {"effective_coordination_number": 5.03, "oxygen_bond_angstrom": 2.025, "share_of_its_oxygens_on_Si": 0.2, "share_of_its_oxygens_on_Hf": 0.7}, "Ti": {"effective_coordination_number": 4.06, "oxygen_bond_angstrom": 1.845, "share_of_its_oxygens_on_Si": 0.27, "share_of_its_oxygens_on_Hf": 0.64}}, "Si_O_Si_bridges": 42, "oxygens_on_one_Si": 12, "O_O_bonds": 0}, "structure_from_the_learned_potentials": {"cell_angstrom": [10.5, 10.5, 29.0], "elements": "O Si Si O O Si Si O O Si O O O O O O Si Si O O O O O Si O O O O O Si O O Si Si Si O O O O O Si O Si O O Si O Si O O O O O O Si Si Si O Si O Si O O O O O Si Si Si O O O O O Hf O O O O O Hf O Hf O Hf O O O O Hf O O O O O Hf O Hf Hf O Hf O O Hf Hf O O O O Hf O O Hf O O Hf Hf O Hf Hf O Hf Hf O O O Hf O O O O Hf O Hf O O Hf Hf O O O O O O O O O O O O Ti O O O Ti Ti O O O Sn Ti O O Ti Ti O Sn O", "tags": "100010010110110111110011000011111010011100101100100110011100101100100111222212212121221211222221122221211212112212211212111111212112211222111111111111111111111111111111", "positions_angstrom": [[1.355, 2.477, 11.02], [0.858, 0.258, 6.552], [0.683, 7.931, 6.204], [0.767, 7.976, 7.834], [8.018, 3.894, 13.431], [5.648, 7.048, 6.459], [1.409, 3.101, 6.617], [4.834, 5.502, 12.527], [6.904, 7.275, 5.406], [4.024, 1.238, 11.347], [10.196, 10.08, 12.32], [8.52, 2.298, 8.079], [3.205, 0.527, 12.565], [5.285, 0.176, 11.407], [2.857, 6.079, 7.924], [3.912, 7.86, 11.638], [1.648, 8.073, 14.157], [7.912, 5.087, 14.567], [8.955, 7.918, 11.169], [1.968, 8.871, 10.103], [10.346, 3.455, 6.359], [1.143, 9.414, 5.67], [4.604, 2.696, 11.727], [9.34, 9.491, 11.112], [4.306, 6.373, 5.803], [8.108, 4.556, 6.858], [7.948, 8.412, 7.491], [8.141, 2.042, 5.606], [7.961, 10.344, 11.274], [7.708, 2.65, 9.465], [8.57, 5.41, 11.445], [2.049, 6.327, 10.452], [5.017, 6.626, 11.369], [8.178, 8.204, 5.87], [6.606, 0.088, 10.49], [1.36, 10.481, 8.075], [1.685, 6.778, 5.676], [3.319, 1.409, 9.882], [6.356, 9.365, 9.477], [1.449, 7.838, 12.548], [8.206, 0.493, 6.16], [6.148, 6.028, 7.607], [8.863, 3.981, 12.035], [6.993, 0.261, 7.255], [8.096, 6.564, 13.938], [2.317, 7.737, 11.208], [1.627, 2.932, 8.204], [8.802, 3.104, 6.683], [10.021, 9.644, 9.652], [5.395, 8.51, 7.188], [6.852, 3.969, 9.109], [8.534, 2.874, 10.863], [4.582, 6.113, 9.894], [9.749, 0.4, 6.674], [2.838, 5.842, 6.33], [2.287, 2.681, 9.684], [8.056, 6.678, 10.66], [6.549, 7.027, 11.116], [6.639, 9.308, 7.923], [1.596, 1.596, 5.984], [1.13, 2.946, 12.591], [2.412, 4.269, 6.044], [4.817, 1.91, 17.389], [6.648, 1.479, 9.709], [9.667, 7.594, 5.681], [8.064, 9.692, 5.165], [3.123, 5.618, 9.452], [0.899, 9.18, 8.925], [7.376, 5.182, 8.175], [8.228, 6.224, 9.099], [10.408, 3.978, 12.452], [3.108, 4.058, 9.797], [4.497, 6.48, 22.024], [4.167, 8.229, 23.834], [3.019, 9.98, 23.408], [6.976, 4.73, 23.788], [6.591, 8.215, 15.688], [9.42, 8.233, 23.832], [7.019, 9.983, 21.829], [8.188, 8.42, 19.665], [0.355, 1.23, 22.302], [0.875, 4.69, 20.032], [5.612, 4.729, 22.31], [3.582, 3.729, 19.299], [3.022, 2.979, 23.406], [1.724, 4.735, 23.785], [8.901, 4.861, 15.82], [7.025, 6.474, 21.827], [1.327, 2.1, 17.861], [6.821, 10.023, 19.677], [4.495, 2.98, 22.015], [4.493, 9.983, 22.024], [9.746, 6.483, 22.019], [1.722, 1.23, 23.774], [9.419, 4.735, 23.835], [4.358, 8.06, 18.356], [5.976, 8.664, 13.096], [8.275, 6.48, 23.412], [5.61, 1.232, 22.313], [9.417, 1.226, 23.83], [8.273, 2.981, 23.417], [1.077, 4.205, 16.414], [1.769, 2.984, 21.822], [1.941, 2.77, 19.722], [2.388, 5.865, 16.539], [7.025, 2.98, 21.83], [3.022, 1.097, 19.873], [9.745, 2.984, 22.026], [8.058, 0.426, 18.358], [7.222, 10.118, 16.448], [9.739, 9.98, 22.014], [6.978, 8.23, 23.78], [9.807, 4.788, 17.532], [1.769, 9.977, 21.821], [1.774, 6.48, 21.822], [5.39, 3.106, 19.214], [7.071, 6.546, 19.71], [4.164, 1.234, 23.834], [10.07, 0.137, 14.221], [3.021, 6.479, 23.41], [5.943, 6.694, 18.082], [1.932, 9.994, 19.651], [1.72, 6.532, 19.747], [0.395, 1.228, 20.148], [0.471, 8.107, 20.139], [3.051, 8.789, 14.448], [0.36, 4.734, 22.307], [4.994, 2.851, 14.423], [1.726, 8.232, 23.779], [0.507, 9.055, 14.752], [8.772, 8.912, 16.864], [8.273, 9.979, 23.41], [6.976, 1.234, 23.789], [9.696, 8.136, 18.362], [5.703, 8.221, 20.131], [4.166, 4.726, 23.829], [0.359, 8.234, 22.304], [5.608, 8.231, 22.31], [0.345, 9.887, 18.312], [9.313, 3.099, 18.291], [6.034, 4.797, 20.178], [5.884, 1.286, 20.127], [7.148, 1.678, 16.018], [3.016, 8.281, 19.893], [3.941, 4.622, 16.229], [3.17, 6.272, 18.44], [8.729, 6.123, 18.64], [2.655, 1.304, 15.703], [10.185, 1.244, 16.093], [0.65, 6.56, 17.83], [3.933, 0.458, 16.674], [6.147, 4.059, 17.564], [8.17, 9.981, 14.47], [5.095, 10.459, 15.336], [5.359, 5.723, 16.552], [4.273, 3.812, 13.096], [0.67, 1.901, 13.786], [6.398, 4.948, 15.187], [3.133, 9.688, 17.767], [9.922, 1.209, 18.25], [7.365, 8.243, 14.164], [4.133, 7.139, 16.398], [1.612, 6.676, 14.941], [1.21, 2.327, 15.999], [5.879, 2.877, 16.056], [2.448, 3.697, 13.177], [4.426, 9.756, 13.525], [5.778, 9.677, 17.918]]}, "structure_after_r2SCAN": {"cell_angstrom": [10.5, 10.5, 29.0], "elements": "O Si Si O O Si Si O O Si O O O O O O Si Si O O O O O Si O O O O O Si O O Si Si Si O O O O O Si O Si O O Si O Si O O O O O O Si Si Si O Si O Si O O O O O Si Si Si O O O O O Hf O O O O O Hf O Hf O Hf O O O O Hf O O O O O Hf O Hf Hf O Hf O O Hf Hf O O O O Hf O O Hf O O Hf Hf O Hf Hf O Hf Hf O O O Hf O O O O Hf O Hf O O Hf Hf O O O O O O O O O O O O Ti O O O Ti Ti O O O Sn Ti O O Ti Ti O Sn O", "tags": "100010010110110111110011000011111010011100101100100110011100101100100111222212212121221211222221122221211212112212211212111111212112211222111111111111111111111111111111", "positions_angstrom": [[1.427, 2.416, 11.007], [0.858, 0.258, 6.552], [0.683, 7.931, 6.204], [0.767, 7.976, 7.834], [8.042, 3.827, 13.314], [5.648, 7.048, 6.459], [1.409, 3.101, 6.617], [4.804, 5.471, 12.535], [6.904, 7.275, 5.406], [4.049, 1.239, 11.318], [10.271, 10.033, 12.244], [8.52, 2.298, 8.079], [3.226, 0.487, 12.506], [5.338, 0.207, 11.425], [2.857, 6.079, 7.924], [3.944, 7.835, 11.598], [1.702, 7.996, 14.105], [7.943, 4.977, 14.49], [8.929, 7.918, 11.17], [1.97, 8.858, 10.09], [10.346, 3.455, 6.359], [1.143, 9.414, 5.67], [4.591, 2.716, 11.685], [9.353, 9.475, 11.077], [4.306, 6.373, 5.803], [8.108, 4.556, 6.858], [7.948, 8.412, 7.491], [8.141, 2.042, 5.606], [8.005, 10.369, 11.256], [7.716, 2.653, 9.454], [8.816, 5.388, 11.368], [2.075, 6.297, 10.436], [5.042, 6.57, 11.368], [8.178, 8.204, 5.87], [6.641, 0.094, 10.488], [1.36, 10.481, 8.075], [1.685, 6.778, 5.676], [3.382, 1.392, 9.831], [6.377, 9.362, 9.486], [1.473, 7.801, 12.501], [8.206, 0.493, 6.16], [6.148, 6.028, 7.607], [8.964, 3.941, 11.978], [6.993, 0.261, 7.255], [8.175, 6.44, 13.86], [2.344, 7.712, 11.17], [1.627, 2.932, 8.204], [8.802, 3.104, 6.683], [9.995, 9.615, 9.603], [5.395, 8.51, 7.188], [6.852, 3.969, 9.109], [8.607, 2.856, 10.804], [4.606, 6.087, 9.883], [9.749, 0.4, 6.674], [2.838, 5.842, 6.33], [2.332, 2.652, 9.656], [8.128, 6.617, 10.65], [6.611, 6.838, 11.139], [6.639, 9.308, 7.923], [1.596, 1.596, 5.984], [1.193, 2.83, 12.592], [2.412, 4.269, 6.044], [4.854, 1.66, 17.271], [6.657, 1.485, 9.708], [9.667, 7.594, 5.681], [8.064, 9.692, 5.165], [3.149, 5.595, 9.437], [0.899, 9.18, 8.925], [7.376, 5.182, 8.175], [8.254, 6.215, 9.074], [10.48, 3.868, 12.474], [3.14, 4.034, 9.76], [4.366, 6.237, 21.863], [4.036, 7.987, 23.674], [2.887, 9.737, 23.248], [6.845, 4.487, 23.628], [6.54, 8.06, 15.488], [9.289, 7.99, 23.671], [6.887, 9.741, 21.668], [8.097, 8.183, 19.52], [0.224, 0.988, 22.142], [0.78, 4.453, 19.806], [5.48, 4.487, 22.15], [3.526, 3.455, 19.113], [2.89, 2.737, 23.246], [1.592, 4.493, 23.624], [8.896, 4.689, 15.755], [6.893, 6.231, 21.666], [1.291, 1.844, 17.74], [6.736, 9.788, 19.53], [4.363, 2.737, 21.855], [4.362, 9.74, 21.864], [9.615, 6.241, 21.858], [1.591, 0.988, 23.614], [9.288, 4.493, 23.674], [4.295, 7.842, 18.213], [6.02, 8.602, 12.92], [8.143, 6.238, 23.251], [5.478, 0.99, 22.153], [9.286, 0.983, 23.67], [8.142, 2.738, 23.256], [1.066, 3.996, 16.331], [1.638, 2.741, 21.662], [1.876, 2.545, 19.588], [2.355, 5.67, 16.397], [6.894, 2.738, 21.67], [2.918, 0.864, 19.808], [9.614, 2.742, 21.866], [7.993, 0.212, 18.24], [7.188, 9.914, 16.318], [9.608, 9.738, 21.853], [6.847, 7.987, 23.62], [9.793, 4.565, 17.482], [1.638, 9.735, 21.661], [1.642, 6.237, 21.662], [5.345, 2.875, 19.07], [6.993, 6.318, 19.567], [4.032, 0.992, 23.674], [10.078, 0.0, 14.156], [2.89, 6.236, 23.249], [5.899, 6.478, 17.926], [1.854, 9.771, 19.501], [1.654, 6.313, 19.585], [0.295, 0.996, 19.991], [0.377, 7.871, 19.995], [3.116, 8.702, 14.383], [0.229, 4.492, 22.147], [5.106, 2.643, 14.294], [1.595, 7.99, 23.618], [0.565, 8.972, 14.714], [8.7, 8.674, 16.736], [8.142, 9.737, 23.25], [6.844, 0.992, 23.629], [9.617, 7.901, 18.234], [5.603, 7.98, 19.977], [4.035, 4.483, 23.669], [0.228, 7.991, 22.143], [5.476, 7.989, 22.15], [0.265, 9.653, 18.163], [9.262, 2.862, 18.175], [5.934, 4.574, 20.018], [5.779, 1.034, 19.974], [7.229, 1.484, 15.912], [2.923, 8.046, 19.729], [3.899, 4.445, 15.972], [3.13, 6.017, 18.302], [8.672, 5.882, 18.536], [2.692, 1.164, 15.595], [10.157, 1.075, 15.988], [0.603, 6.363, 17.691], [3.928, 0.245, 16.542], [6.084, 3.855, 17.401], [8.194, 9.808, 14.367], [5.138, 10.346, 15.196], [5.318, 5.528, 16.393], [4.313, 3.756, 13.123], [0.709, 1.76, 13.748], [6.402, 4.841, 15.036], [3.098, 9.504, 17.644], [9.855, 0.978, 18.107], [7.388, 8.106, 14.004], [4.087, 6.958, 16.276], [1.632, 6.573, 14.836], [1.216, 2.146, 15.9], [5.92, 2.631, 15.941], [2.499, 3.568, 13.22], [4.459, 9.663, 13.39], [5.728, 9.43, 17.758]]}, "run_times": ["melt and quench of 2 cells with the learned potential PET-MAD, 64 runs (168 atoms): 2,200 to 5,316 s each on 4 vCPUs (AMD EPYC, Intel Xeon).", "r²SCAN relaxation, 128 runs (168 atoms): 105 to 1,274 s each on 16 vCPUs (AMD EPYC, Intel Xeon).", "HSE06 single point, 4 runs (168 atoms): 670 to 1,073 s each on 16 vCPUs (AMD EPYC, Intel Xeon)."]}